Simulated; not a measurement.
{"formula": "BiTeS", "space_group": "C2/m", "property": "electronic permittivity and Born charges", "method": {"name": "HSE06 perturbation theory, with the ions held, on the structure from r²SCAN+rVV10", "program": "dft", "known_error": "In our tests of HSE06 on 19 crystals without moments, the electronic permittivity was typically 2% from the measured one, and at worst 35% too low."}, "notes": ["HSE06, or a U, can also open a gap in a crystal that is really a metal, and an insulator's response then doesn't apply to it.", "The structure's stability wasn't tested in HSE06."], "caution": "Some of these results are doubtful; see the notes after them.", "structure": {"cell": {"a": 15.265, "b": 4.265, "c": 5.859, "beta": 107.04}, "sites": [["Bi", "4i", 0.1609, 0, 0.2548], ["Te", "4i", 0.4887, 0, 0.7268], ["S", "4i", 0.214, 0, 0.7155]], "relaxed_in": "r²SCAN+rVV10", "starting_structure": "a calculated one from the Alexandria database"}, "values": {"electronic_permittivity": null, "refractive_index": null, "principal_refractive_indices": null, "birefringence": null, "reflectance_below_the_gap": null, "electronic_polarisability_Å3_per_formula_unit": null, "electronic_permittivity_tensor": null, "born_charges_e": null}, "ground_state": {"method": "r²SCAN+rVV10", "program": "dft", "energy_above_hull_meV_per_atom": 53, "magnetic_order": "none"}, "notes_on_the_results": {"notes": ["The numbers that follow are only as calculated, and are too unsure to count as results. The response to a field didn't converge with the k-points of our usual mesh, and no finer one was run.", "Electronic permittivity ε∞, with the ions held: 13.25 along b, and from 10.63 to 17.81 in the plane of a and c, with a mean of 13.90. Well below the gap and above the vibrations, the mean gives a refractive index of 3.728, and the birefringence is 0.961.", "Born charges in e, as means over directions: Bi +5.14 (principal values +3.09, +5.11 and +7.21), Te −1.82 (principal values −2.74, −2.19 and −0.54), S −3.31 (principal values −4.47, −3.22 and −2.25).", "The crystal has no gap in r²SCAN+rVV10, and a separate run found one of 0.08 eV in HSE06. Band gap in HSE06, with spin–orbit coupling: none, or under 0.05 eV, against 0.08 eV without it.", "Where the gap without exact exchange is narrow or closed, as it is here, HSE06's electronic permittivity can be far off.", "The remaining notes are on the crystal's structure and ground state.", "The ground state's bands, in r²SCAN+rVV10, touch or overlap only slightly, and that functional can close a real gap."]}, "run_times": {"this_property": ["HSE06 single point (6 atoms, 48 k-points): 14 s on 16 vCPUs (AMD EPYC).", "HSE06 DFPT permittivity and Born charges with their ground state (6 atoms, 48 k-points): 14 min on 16 vCPUs (AMD EPYC).", "r²SCAN DFPT permittivity and Born charges with their ground state, stopped by an error (6 atoms, 48 k-points): 39 s on 16 vCPUs (AMD EPYC).", "Together these used 3.9 vCPU-hours."]}}